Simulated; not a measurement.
{"formula": "C6H8N2NiO4S", "space_group": "Cmcm", "property": "refractive index and optical absorption", "method": {"name": "r²SCAN+rVV10 by independent particles, moved to HSE06's gap, without excitons, local fields, phonons or spin–orbit coupling", "program": "dft", "known_error": "We have no test on magnets, and in our tests on 54 other crystals with direct gaps over 1.2 eV, it missed the refractive index measured below the gap by 3% on average."}, "notes": ["In a magnet one shift for all transitions is crude, and those within an ion's own shell, which colour many such crystals, are missing.", "The onsets share the error of HSE06's gap. In our tests on 44 magnetic insulators of 3d metals, HSE06 missed the measured gap, mostly an edge of absorption, by 0.7 eV on average, and was usually too wide.", "The remaining notes are on the crystal's structure and ground state.", "Without a U, the gap in r²SCAN+rVV10 of a compound with moments on an open d shell can be several times too narrow.", "r²SCAN+rVV10 can choose the wrong magnetic order, or give one to a crystal that really has none."], "caution": "Some of these results are doubtful; see the notes after them.", "structure": {"cell": {"a": 6.426, "b": 7.149, "c": 16.232}, "sites": [["N", "8f", 0, 0.1974, 0.1502], ["H", "16h", 0.1283, 0.2799, 0.1565], ["H", "16h", 0.1678, 0.4084, 0.5654], ["Ni", "4c", 0, 1.0182, 0.25], ["C", "8f", 0, 0.1006, 0.0734], ["C", "16h", 0.1873, 0.0498, 0.0366], ["O", "8f", 0, 0.2414, 0.6771], ["O", "8g", 0.1829, 0.5064, 0.25], ["S", "4c", 0, 0.633, 0.25]], "relaxed_in": "r²SCAN+rVV10", "starting_structure": "a measured one from the Crystallography Open Database"}, "values": {"refractive_index_at_long_wavelengths": 1.82, "electronic_permittivity": 3.32, "refractive_index_at_589_nm": 1.87, "refractive_index_at_589_nm_by_polarisation": {"along a": 1.88, "along b": 1.73, "along c": 1.99}, "birefringence_at_long_wavelengths": 0.208, "birefringence_at_589_nm": 0.261, "abbe_number": 22, "onset_of_direct_absorption_at_1_per_μm_eV": 3.85, "onset_above_band_gap_eV": 0.02, "onset_of_direct_absorption_at_10_per_μm_eV": 3.88, "direct_absorption_at_589_nm_per_μm": 0, "efficiency_of_an_ideal_solar_cell_0.5_μm_thick_by_direct_absorption_percent": 0.2}, "ground_state": {"method": "r²SCAN+rVV10", "program": "dft", "energy_above_hull_meV_per_atom": 160, "magnetic_order": "antiferromagnetic"}, "notes_on_the_results": {"notes": ["Every transition is moved up by 1.41 eV, which makes the least direct gap 3.85 eV, as in HSE06. That is also its band gap, to within 0.02 eV.", "The transition across r²SCAN+rVV10's least direct gap is forbidden or nearly so: its Kane energy 2|p|²/m is under 0.01 eV. The first transition at that point whose mean Kane energy is 1 eV or more lies 1.65 eV higher. But absorption is strong just above that gap, so the transition across the least direct gap doesn't describe the edge.", "Some polarisation reaches 1 per μm at 3.85 eV, and at 4.69 eV all of them do, a spread of 0.84 eV. By axis, it is first reached at 3.92 eV along a, 4.69 eV along b and 3.85 eV along c. In between, the strongest absorption falls back to 1.7 per μm, at 4.68 eV.", "Up to 11 eV, the mean ε₂, smoothed, has peaks of 2.2 at 4.0 eV, 2.2 at 5.5 eV and 3.1 at 6.2 eV.", "The order of its spins splits polarisations that the given structure makes alike, so the spread of the onsets is unsure, and the birefringence may owe something to that order."]}, "run_times": {"this_property": ["HSE06 single point with band energies (88 atoms, 12 k-points, bands at 6 k-points, spin-polarised): 1.8 min on 32 vCPUs (AMD EPYC).", "r²SCAN+rVV10 single point with independent-particle optics, 2 runs (88 atoms, 64 k-points, spin-polarised): 1.9 min (1 k-point for the optics, 130 empty bands) and 96 min (214 empty bands) on 16 vCPUs (AMD EPYC).", "Together these used 27 vCPU-hours."]}}